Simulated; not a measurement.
{"formula": "C6H4CdN2O4S3", "space_group": "P2_12_12_1", "property": "band gap", "method": {"name": "HSE06, without phonons or spin–orbit coupling, but for the values that name the coupling", "program": "dft", "known_error": "In our tests on 150 semiconductors to which it gave 1 to 4 eV, HSE06 missed the measured gap by 0.3 eV on average, and was up to about 1 eV too narrow in ionic ones."}, "notes": ["HSE06's band edges were sought on its k-mesh, at points where the ground state's bands lie at or near their edges, and where its own levels pointed to a narrower gap. So a place that symmetry doesn't fix is usually taken from those bands, and is only rough.", "Coordinates of k are in the reciprocal axes of the conventional cell."], "values": {"band_gap_eV": 3.95, "gap_type": "indirect", "valence_top_at": "zone-boundary point k = (0.5, 0, 0.5)", "conduction_bottom_at": "Γ", "least_direct_gap_eV": 4.11, "least_direct_gap_at": "near k = (0.43, 0, 0)", "band_gap_with_spin_orbit_eV": 3.95}, "structure": {"cell": {"a": 4.687, "b": 8.027, "c": 25.666}, "sites": [["Cd", "4a", 0.1962, 0.1616, 0.4377], ["C", "4a", 0.0166, 0.8376, 0.3623], ["C", "4a", 0.0527, 0.6141, 0.4387], ["C", "4a", 0.0853, 1.0043, 0.0212], ["C", "4a", 0.1196, 0.2213, 0.6317], ["C", "4a", 0.2241, 0.807, 0.1826], ["C", "4a", 0.2207, 0.0984, 0.7847], ["O", "4a", 0.0402, 0.3698, 0.4909], ["O", "4a", 0.1318, 0.6671, 0.8725], ["O", "4a", 0.1914, 0.9489, 0.4985], ["O", "4a", 0.2413, 0.3036, 0.5967], ["N", "4a", 0.1468, 0.0054, 0.8248], ["N", "4a", 0.2031, 0.958, 0.3682], ["H", "4a", 0.0211, 0.8705, 0.1763], ["H", "4a", 0.1536, 0.5404, 0.4082], ["H", "4a", 0.181, 0.6838, 0.1989], ["H", "4a", 0.2165, 0.6864, 0.4589], ["S", "4a", 0.0144, 0.7597, 0.2994], ["S", "4a", 0.0446, 0.077, 0.7258], ["S", "4a", 0.207, 0.2583, 0.0894]], "relaxed_in": "r²SCAN+rVV10", "starting_structure": "a measured one from the Crystallography Open Database"}, "ground_state": {"method": "r²SCAN+rVV10", "program": "dft", "energy_above_hull_meV_per_atom": 262, "band_gap_eV": 3.13, "magnetic_order": "none"}, "notes_on_the_results": {"notes": ["Spin–orbit coupling doesn't change the gap in r²SCAN on this structure, and so is taken not to change HSE06's."]}, "run_times": {"this_property": ["HSE06 single point with band energies (80 atoms, 8 k-points, bands at 6 k-points): 71 s on 32 vCPUs (AMD EPYC).", "r²SCAN single point, 2 runs (80 atoms): 9 s (15 k-points) and 38 s (48 k-points) on 16 vCPUs (AMD EPYC).", "r²SCAN single point with band energies, 3 runs (80 atoms, 15 k-points): from 21 s (bands at 7 k-points) to 51 s (bands at 37 k-points) on 16 vCPUs (AMD EPYC), summing to 2.0 min.", "r²SCAN+SOC single point with band energies (80 atoms, 15 k-points, with a search for the band edges over many further k-points): 7.1 min on 16 vCPUs (AMD EPYC).", "Together these used 3.3 vCPU-hours.", "Of these, the runs added for a study of the band edges with spin–orbit coupling (methods run: r²SCAN, r²SCAN+SOC) used 2.6 vCPU-hours.", "A calculation may also rest on runs that weren't added for it."]}}